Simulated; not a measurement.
{"formula": "K2UNpS4", "space_group": "P2/m", "property": "magnetic ground state among collinear orders", "method": {"name": "r²SCAN+rVV10", "program": "dft", "known_error": "On compounds of Ce, Yb and the actinides in our tests, it told rightly whether a magnet has a net moment or is an antiferromagnet in 29 of 41, and gave moments to 30 of 43 that have no magnetic order."}, "notes": ["The moments are spins alone, and a site's is that within a sphere whose radius is about 0.4 of its atom's shortest bond.", "A label such as S1 counts that element's sites, in the structure's order.", "The values with spin–orbit coupling rest on a further run, with no atom moved and the spins started along c. All the others leave it out. A small change in an actinide's spin doesn't show that the coupling matters little.", "A partly filled 5f shell has several states in r²SCAN, and a calculation can end in one that is up to 0.1 eV per atom above the lowest, with another gap and another ranking of the magnetic orders.", "The moments on uranium and neptunium are the spins alone, without the orbital moment, which opposes the spin and is usually as large or larger. The real moments on uranium and neptunium, and their order, may be quite different, or they may vanish.", "r²SCAN puts the filled 5f levels of uranium and neptunium too high and the empty ones too low, which can close a gap.", "r²SCAN+rVV10 can give a metal moments that are too large, or that the real one lacks, and can choose the wrong order."], "caution": "Some of these results are doubtful; see the notes after them.", "values": {"magnetic_order": "antiferromagnetic", "kind_of_order_is_decided_in_this_method": false, "net_moment_μB_per_formula_unit": 0.0, "site_moments_μB": {"U": [2.55, -2.55], "Np": [3.65, -3.65], "S1": [0.03, -0.03], "S2": [0.03, -0.03]}, "with_spin_orbit": {"sizes_of_spin_moments_μB": {"U": 2.37, "Np": 3.54}}, "without_it_on_the_same_k_points": {"sizes_of_spin_moments_μB": {"U": 2.57, "Np": 3.65}}, "list_of_orders": [{"order": "parallel spins", "energy_meV_per_magnetic_atom": 0}, {"order": "the ground state's order (spins opposed in none of the Np–U pairs at 4.12 Å, none of the Np–Np pairs at 4.12 Å and all of the U–U pairs at 7.69 Å)", "energy_meV_per_magnetic_atom": 0.2}, {"order": "spins opposed in half of the Np–U pairs at 4.12 Å, none of the Np–Np pairs at 4.12 Å and none of the U–U pairs at 7.69 Å", "energy_meV_per_magnetic_atom": 15.3}, {"order": "spins opposed in all of the Np–U pairs at 4.12 Å, none of the Np–Np pairs at 4.12 Å and all of the U–U pairs at 7.69 Å", "energy_meV_per_magnetic_atom": 131}, {"order": "Np opposed to U (spins opposed in all of the Np–U pairs at 4.12 Å, none of the Np–Np pairs at 4.12 Å and none of the U–U pairs at 7.69 Å)", "energy_meV_per_magnetic_atom": 131}]}, "structure": {"cell": {"a": 7.142, "b": 4.12, "c": 7.683, "beta": 108.01}, "sites": [["K", "1a", 0, 0, 0], ["K", "1e", 0.5, 0.5, 0], ["U", "1f", 0, 0.5, 0.5], ["Np", "1g", 0.5, 0, 0.5], ["S", "2m", 0.2361, 0, 0.7098], ["S", "2n", 0.2627, 0.5, 0.2906]], "relaxed_in": "r²SCAN+rVV10", "starting_structure": "a calculated one from the Alexandria database"}, "ground_state": {"method": "r²SCAN+rVV10", "program": "dft", "energy_above_hull_meV_per_atom": 0}, "notes_on_the_results": {"notes": ["By their coarse meshes of k-points, the list's energies can be several meV off.", "The magnetic order is undecided, since the lowest states are too close to rank with confidence. One of them has a net moment of 7.0 μB per formula unit, and the values are for another. Spins are parallel out to 7.14 Å, and opposed in all of the Np–Np pairs at 7.68 Å and in all of the U–U pairs at 7.68 Å. The spins form alternating (001) layers, 7.3 Å apart.", "This is the lowest state found from 13 collinear starts. The list's distances and energies, per U or Np atom, are from rougher runs with fewer k-points, on the structure relaxed from parallel spins. With the two compared states relaxed and with the full k-points, this state lies 0.9 meV per U or Np atom below parallel spins. The list leaves out further states, from +15.8 up.", "The ground state's bands, in r²SCAN+rVV10, touch or overlap only slightly, and that functional can close a real gap.", "Spin–orbit coupling takes the ground state's density of states at the Fermi level from 0.08 to 0.11 per eV per atom."]}}